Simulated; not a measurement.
{"formula": "CeMoO4Cl", "space_group": "Pc", "property": "relaxed structure and ground state", "method": {"name": "vdW-DF3-opt2", "program": "VASP 6.6.1", "in_general": "The crystal is relaxed with density functional theory in VASP, a plane-wave PAW code, using vdW-DF3-opt2, a nonlocal van der Waals functional, with spin. DFT starts from a learned potential's guess (PET-MAD or PET-OMat) where that lies near the starting structure, and from the starting structure too where the guess goes far. A few collinear magnetic orders are tried wherever a moment survives, and the relaxation keeps the starting symmetry unless such an order lowers it. All this is at 0 K, for perfectly ordered crystals, without zero-point energy, spin–orbit coupling or a Hubbard U. VASP gives the energies, forces and stresses, and our own optimiser moves the atoms and the cell, with the stress corrected for the finite cutoff.", "caveats": ["A partly filled f shell can have several states, which VASP didn't search, so this one may not be the lowest. We haven't tested this functional against measurements on such crystals.", "The ground state's runs didn't search the filling of the open d or f shell, so a state of lower energy, perhaps with a gap, may have been missed."]}, "notes": ["Ce's 4f electrons are in the valence. Functionals often place such levels poorly, and we haven't tested vdW-DF3-opt2 on them.", "A partly filled f shell can have several states, which VASP didn't search, so this one may not be the lowest. We haven't tested this functional against measurements on such crystals."], "structure": {"cell": {"a": 9.606, "b": 5.848, "c": 7.578, "beta": 90.12}, "sites": [["Ce", "2a", 0, 0.0629, 0], ["Ce", "2a", 0.421, 0.4366, 0.2476], ["Mo", "2a", 0.5647, -0.0003, 0.0075], ["Mo", "2a", 0.8566, 0.4987, 0.7518], ["O", "2a", 0.4706, 0.2743, 0.5358], ["O", "2a", 0.4756, 0.2723, 0.9602], ["O", "2a", 0.5474, 0.0714, 0.2507], ["O", "2a", 0.6749, 0.5055, 0.2481], ["O", "2a", 0.7463, 0.0078, 0.5004], ["O", "2a", 0.8736, 0.4295, 0], ["O", "2a", 0.9466, 0.2259, 0.2872], ["O", "2a", 0.9502, 0.227, 0.7119], ["Cl", "2a", 0.1896, 0.485, 0.9972], ["Cl", "2a", 0.2317, 0.0129, 0.25]], "relaxed_in": "vdW-DF3-opt2", "starting_structure": "a measured one from the Crystallography Open Database", "before_relaxation": {"space_group": "Pc", "cell": {"a": 9.551, "b": 5.793, "c": 7.95, "beta": 90.01}, "sites": [["Ce", "2a", 0, 0.0497, 0], ["Ce", "2a", 0.414, 0.4504, 0.2494], ["Mo", "2a", 0.5642, 0.002, 0.0349], ["Mo", "2a", 0.8492, 0.4941, 0.7833], ["O", "2a", 0.4694, 0.2714, 0.5238], ["O", "2a", 0.4751, 0.2634, 0.9682], ["O", "2a", 0.5465, 0.0702, 0.2514], ["O", "2a", 0.6711, 0.4984, 0.2404], ["O", "2a", 0.7446, 0.0269, 0.5009], ["O", "2a", 0.8568, 0.4391, 0.0015], ["O", "2a", 0.9351, 0.2304, 0.2746], ["O", "2a", 0.9403, 0.239, 0.7199], ["Cl", "2a", 0.1822, 0.4896, 0.9986], ["Cl", "2a", 0.2301, 0.0092, 0.2474]]}}, "values": {"volume_Å3_per_atom": 15.2, "density_g_per_cm3": 5.23, "formation_energy_eV_per_atom": -2.649, "band_gap_eV": 0.0, "magnetic_order": "antiferromagnetic", "net_spin_moment_μB_per_formula_unit": 0.0, "largest_atomic_spin_moment_μB": 0.64}, "measured": ["Measured at 297 K: a = 9.551 Å, b = 5.793 Å, c = 7.950 Å and β = 90.01° (Jiao et al., Dalton Transactions, 2023; COD 7714750). The relaxed volume is 3.2% smaller. In the measured cell, the relaxed fractional coordinates put every atom within 0.23 Å of its measured place. One Mo atom's 4 nearest O in the measured crystal lie at a mean of 1.77 Å, and in the relaxed one the same atoms lie at a mean of 1.84 Å. Either the calculation or the measurement may be at fault, since published coordinates are often much less sure than the cell."], "notes_on_the_results": {"notes": ["Relaxed CeMoO₄Cl: space group Pc, which is within 0.1 Å of space group P2_1/c, 28 atoms in the primitive cell, 15.20 Å³ per atom, 5.23 g/cm³", "Neighbours: Ce1 and Ce2 have 6 O at 2.38 to 2.47 Å and 3 Cl at 2.93 to 3.07 Å [1 more Cl at 3.83 to 3.84 Å]. Mo1 and Mo2 have 5 O at 1.75 to 2.00 Å [MoO₅ trigonal bipyramid]. O1, O2, O7 and O8 have 1 Mo at 1.84 to 1.85 Å and 2 Ce at 2.38 to 2.44 Å. O3 and O6 have 2 Mo at 1.90 to 2.00 Å (153 to 154° apart) and 1 Ce at 2.46 Å. O4 and O5 have 1 Mo at 1.75 Å and 1 Ce at 2.47 Å. Cl1 and Cl2 have 3 Ce at 2.93 to 3.07 Å. The shortest Ce–Mo distance is 3.43 Å, Mo–Mo 3.79 Å and Ce–Ce 3.86 Å.", "DFT ends in this structure both from the starting structure and from a learned potential's guess.", "Formation energy: −2.649 eV per atom, from fcc Ce (space group Fm-3m), bcc Mo (space group Im-3m), O₂ molecules and Cl₂ molecules.", "Magnetism: antiferromagnetic, with no net moment. Spins are opposed in all of the Ce1–Ce1 pairs at 3.86 Å and in all of the Ce2–Ce2 pairs at 3.86 Å. The spins form (001) layers 1.9 Å apart, two up and two down. The moments within atomic spheres, whose radii are about 0.4 of each atom's shortest bond and so grow with it, are Ce1 ±0.62, Ce2 ±0.64 μB.", "This is the lowest state found from nine collinear starts. On the structure relaxed from parallel spins, rougher runs with fewer k-points give the states these energies in meV per Ce, by the share of pairs that are opposed: parallel, 0; none of Ce1–Ce1 at 3.85 Å, none of Ce1–Ce2 at 4.94 Å and all at 6.26 Å, +1.0; none of Ce1–Ce1 at 3.85 Å, all of Ce1–Ce2 at 4.94 Å and all at 6.26 Å, +1.7; this order (all of Ce1–Ce1 at 3.85 Å, none of Ce1–Ce2 at 4.94 Å and none at 6.26 Å), +4.6. With each relaxed and with the full k-points, this state lies 6.0 meV per Ce below parallel spins. The list leaves out further states, from +5.7 up.", "Band gap (vdW-DF3-opt2): none, or under 0.05 eV, as the valence and conduction bands touch or nearly do. They are at most 0.03 eV apart, and the search goes no further. The density of states at the Fermi level, averaged over about 0.1 eV, is 0.94 per eV per atom."]}, "run_times": {"this_calculation": ["The learned potential PET-MAD, first guess at the structure, which DFT may not use (28 atoms): 16 s on 4 vCPUs (AMD EPYC).", "VASP, vdW-DF3-opt2 single point, 13 runs: from 4.3 min (28 atoms, 36 k-points, light settings) to 3.3 h (28 atoms, 144 k-points, spin-polarised) on 32 vCPUs, summing to 12 h.", "The learned potential PET-OMat, finite-difference Hessian to precondition DFT's relaxation, 10 runs: from 14 s (28 atoms) to 25 s (56 atoms) on 4 vCPUs, summing to 2.9 min.", "VASP, vdW-DF3-opt2 relaxation, 9 runs (28 atoms): from 44 min (48 k-points, 10 steps) to 8.4 h (48 k-points, spin-polarised, 12 steps) on 32 vCPUs, summing to 46 h.", "VASP, vdW-DF3-opt2 relaxation, unfinished, 2 runs (spin-polarised): 5.0 h (56 atoms, 24 k-points) and 10 h (28 atoms, 48 k-points) on 32 vCPUs (AMD EPYC).", "VASP, vdW-DF3-opt2 single point with band energies (28 atoms, 144 k-points, bands at 152 k-points, spin-polarised): 5.2 h on 32 vCPUs (AMD EPYC).", "Together these used 2510 vCPU-hours."]}}